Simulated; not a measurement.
{"formula": "AlV3O9", "space_group": "C2/c", "property": "point defect", "of": {"defect": "Al vacancy"}, "method": {"name": "r²SCAN supercell at one k-point, searched from several starting structures in PBEsol, corrected for its size, and set against HSE06's band edges", "program": "VASP 6.6.1, with our DFT code for the band edges and the permittivity, and pydefect 0.10.1 for the correction"}, "notes": ["Charges from +3 to −3 were calculated, in a supercell of 78 atoms whose images lie 9.8 Å apart. There, at one mean-value k-point, away from Γ, VASP relaxed 55 defect structures with PBEsol, and then, with r²SCAN, the best at each charge that the defect held. A relaxation stops, often at its first step in the second functional, once it is predicted to gain under 4 meV more in the first or 8 meV in the second, and that gain is counted. One that runs out of steps may have up to 50 meV left. The size correction (after Kumagai and Oba) uses a static permittivity of 8.2 to 9.3 by axis.", "The remaining notes are on the crystal's structure and ground state.", "In our tests on thirteen oxides of pentavalent V, the gap in r²SCAN was from 13% narrower than the measured one to 30% wider, and more often wider."], "caution": "Some of these results are doubtful; see the notes after them.", "structure": {"cell": {"a": 13.834, "b": 6.854, "c": 9.838, "beta": 125.85}, "sites": [["Al", "4c", 0.25, 0.25, 0], ["V", "4e", 0, 0.4858, 0.25], ["V", "8f", 0.1248, 0.1031, 0.1823], ["O", "4a", 0, 0, 0], ["O", "8f", 0.0734, 0.3337, 0.1939], ["O", "8f", 0.1033, 0.3762, 0.9076], ["O", "8f", 0.1693, 0.0355, 0.8476], ["O", "8f", 0.2333, 0.1294, 0.1586]], "relaxed_in": "r²SCAN", "starting_structure": "a calculated one from the Alexandria database"}, "values": {"host_band_gap_eV": 3.9, "stable_charges": null, "transition_levels": [{"charges": "+3/+2", "above_valence_band_eV": 0.49, "below_conduction_band_eV": 3.41}, {"charges": "+2/+1", "above_valence_band_eV": null, "below_conduction_band_eV": null}, {"charges": "+1/0", "above_valence_band_eV": null, "below_conduction_band_eV": null}, {"charges": "0/-1", "above_valence_band_eV": null, "below_conduction_band_eV": null}, {"charges": "-1/-3", "above_valence_band_eV": null, "below_conduction_band_eV": null}], "formation_energy_with_fermi_level_at_valence_band_top_eV": {"+3": 1.59, "+2": 2.08, "+1": null, "0": 4.49, "-1": null, "-3": 11.5}, "formation_energy_with_fermi_level_in_mid_gap_eV": null, "growth_for_these_energies": {"favours_the_defect": "most", "chemical_potentials_from_elements_at_0_K_eV": {"Al": -6.83}, "in_equilibrium_with": ["the phases into which the crystal would decompose, in its place", "O₂ gas at 1000 K and 1 bar", "solid AlVO₄ from the Materials Project", "solid V₂O₅ from our own calculations"]}, "opposite_growth": {"chemical_potentials_from_elements_at_0_K_eV": {"Al": -6.37}, "in_equilibrium_with": ["the phases into which the crystal would decompose, in its place", "solid AlVO₄ from the Materials Project", "solid V₂O₅ from our own calculations", "solid V₆O₁₃ from the Materials Project"], "adds_to_formation_energy_eV": 0.46}, "unpaired_electrons": {"+3": 0, "+2": 1, "+1": 0, "0": 1, "-1": 0, "-3": 0}}, "ground_state": {"method": "r²SCAN", "program": "our DFT code", "energy_above_hull_meV_per_atom": 7, "magnetic_order": "none"}, "notes_on_the_results": {"notes": ["Aligned by the mean electrostatic potential, HSE06's valence-band top lies 0.72 eV below r²SCAN's, and its conduction-band bottom 0.48 eV above r²SCAN's, whose gap is 2.70 eV with the supercell's settings. Unless it is said below, a deep level stays put while those edges move, so its depth changes by that edge's shift.", "At a charge of −3, its 6 nearest O (at first 1.88 to 1.92 Å away) move by 0.3 to 0.6 Å outwards. At a charge of 0, with one unpaired electron and 89% of the atoms' spin on two O, one O atom nearby moves 2.9 Å, into the empty site, and then has 1 O at 1.33 Å, while 2 other O atoms move 1.5 to 2.5 Å. At a charge of +2, with one unpaired electron and 87% of the atoms' spin on two O, one O atom nearby moves 2.4 Å, and then has 2 O at 1.31 to 1.44 Å, while one other O atom moves 2.2 Å towards the site. At a charge of +3, one O atom nearby moves 2.9 Å, into the empty site, and then has 2 O at 1.25 to 1.45 Å, while one other O atom moves 2.5 Å towards the site.", "At a charge of −1 it or the atoms near it can rearrange, but the best such structure that was found misses being stable by 0.10 eV where it comes nearest: one O atom nearby moves 2.1 Å towards the site, and then has 1 V at 1.60 Å, while 2 other O atoms move 1.0 to 2.0 Å, and two O have formed a bond of 1.48 Å.", "These energies put the crystal 7 meV per atom above its competing phases of other formulas, which is within the functional's error, so it is taken as level with them, which narrows the chemical potentials' range or fixes them.", "The following capture's numbers are only for information, and aren't settled, since the energy of one of its two charges isn't. At a charge of +2 the defect can capture an electron from the conduction-band bottom, which frees 2.38 eV. The atoms then move, by 8.9 amu^½ Å in mass-weighted distance, and give 1.32 eV to phonons, so the emission peaks at 1.06 eV. Of that relaxation, 0.12 eV is the correction for the cell's size, mostly for the ions' polarisation beyond it. The motion and its forces are only those within the cell. By the forces that set off that motion, the phonons' mean energy is 48 meV, and so the Huang–Rhys factor is 28. That makes the band 0.59 eV wide at half its height in the cold, and 0.69 eV at 300 K. The two states' parabolas cross 0.21 eV up, which is the classical barrier to capture without light. Any error in HSE06's gap passes into these energies. This capture is at the level (+2/+1), 1.52 eV above the valence-band top and 2.38 eV below the conduction-band bottom. That isn't among the levels above, since the state at a charge of +1 misses being stable by 0.31 eV where it comes nearest. In that state, one O atom nearby moves 2.1 Å towards the site, and then has 1 V at 1.59 Å, while one other O atom moves 2.0 Å, and 3 atoms have between them formed 2 O–O bonds of 1.42 to 1.45 Å.", "At a charge of +3, +2, +1 and −1 at least one starting structure didn't settle, or rearranged the whole cell, and is left out. At a charge of −1 or above, the vacancy's holes can bond the anions around it in many ways. So further starting structures brought those anions together, or moved one towards the empty site. The most promising new structures, if any, were also relaxed in r²SCAN, and count where it finds them clearly lower. A still lower one isn't ruled out.", "The closed shell at a charge of +1 came out unstable beside a stable open one, from whose structure it wasn't started. So a lower form or spin of it may have been missed, and its energy and levels aren't settled. The closed shell at a charge of −1 came out unstable beside a stable open one, from whose structure it wasn't started. So a lower form or spin of it may have been missed, and its energy and levels aren't settled. That charge may be the lowest in mid-gap, so the energy there isn't settled. With the Fermi level at the valence-band top, V on Al's site and a distant vacancy of V together cost 3.1 eV less, so there this vacancy may turn into such a pair.", "These numbers aren't settled, and are only for information. The charges that came out stable are +3, +2, 0 and −3. With the Fermi level at the valence-band top, the formation energy came out at 3.60 eV at a charge of +1 and 6.93 eV at −1. Counted from the valence-band top, the runs put the level (+2/0) at 1.21 eV and the level (0/−3) at 2.34 eV. In mid-gap the formation energy came out at 4.49 eV.", "With the Fermi level at the valence-band top, the formation energy is 9.81 eV at a charge of −2. By these runs that charge is never stable.", "O₂ is taken as no richer than at 1000 K and 1 bar, and all else is at 0 K. With the Fermi level less than 0.06 eV below the conduction-band bottom its energy is below zero, so it would form until it had pushed the Fermi level back.", "The size correction reaches 2.0 eV, so the energy at a charge of −3 is less sure. The level (+3/+2) lies inside r²SCAN's own valence band, and would leave the gap if it moved with that edge to HSE06's. By this method, the last hole at a charge of +3 is bound hardly more deeply, if at all, than one that traps itself in the perfect crystal, which gains 0.43 eV with its self-interaction avoided. So it may belong or pass to the host, and that charge may not be stable. Only the nearest neighbours are listed, so longer bonds may be left out. In such a compound of V, HSE06's gap may be too wide as well as too narrow, and the levels' depths err with it. The edges' error also passes into the formation energies of charged states, and of those with a shallow or localised carrier."], "on_the_method": {"known_error": "This sort of defect wasn't checked systematically, but donors' levels deeper than 0.1 eV were 0.4 eV from measured ones on average, and anion vacancies' 0.6 eV; formation energies were 0.5 eV off for Schottky and Frenkel pairs, nearly all in halides, and a like calculation of neutral oxygen vacancies was 0.8 eV off."}}, "run_times": {"this_property": ["Our DFT code, r²SCAN single point (26 atoms, 30 k-points): 6 s on 4 vCPUs (AMD EPYC 9R45).", "Our DFT code, HSE06 single point with band energies (26 atoms, 30 k-points, bands at 2 k-points): 2.6 min on 16 vCPUs (AMD EPYC).", "Our DFT code, r²SCAN single point with band energies (26 atoms, 60 k-points, bands at 4 k-points): 9 s on 16 vCPUs (AMD EPYC).", "Our DFT code, r²SCAN DFPT Γ-point phonons, permittivity and Born charges with their ground state (26 atoms, 45 k-points, further k-points of its own for the field's response): 61 s on 16 vCPUs (AMD EPYC).", "pydefect, finite-size charge corrections, 66 runs: 2 to 5 s each on 4 vCPUs, summing to 2.8 min.", "Its runs, timed or not, include those on the perfect crystal, and any on an element, but not those behind its hull of competing phases."]}}